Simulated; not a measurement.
{"material": "A free film of wurtzite (P6₃mc) AlN with (0001) faces, 7 layers of cations thick, in a 2×2 cell, at its crystal's own lattice, with 3 × (OH⁻ added on the polarisation's positive face and H⁺ added on its negative one) in the cell", "series": ["A free film of wurtzite (P6₃mc) AlN with (0001) faces, in a 2×2 cell, at its crystal's own lattice, with 3 × (OH⁻ added on the polarisation's positive face and H⁺ added on its negative one) in the cell. What changes is the thickness.", "A free film of a compound in the phase wurtzite (P6₃mc) with (0001) faces, 7 layers of cations thick, in a 2×2 cell, at its crystal's own lattice, with 3 × (OH⁻ added on the polarisation's positive face and H⁺ added on its negative one) in the cell. What changes is the compound."], "method": "Plane-wave PAW DFT in VASP 6.6.1, with static nuclei and a 600 eV cutoff, on a neutral periodic film of Al28N28H6O3 with 14 Å of vacuum and a dipole correction. It was cut from the crystal's r²SCAN+rVV10 structure (indexed on a cell of 3.102, 3.102 and 4.970 Å at 90.0°, 90.0° and 120.0°), with a face of 6.203 × 6.203 Å at 60.0°. Energies are on a 3×3 k-mesh. Levels are on a 2×2 one with Γ, which can miss a band's edge, and so are HSE06's energies, as differences from r²SCAN+rVV10's. One-shot HSE06 is HSE06's energy and levels on r²SCAN+rVV10's orbitals, without self-consistency. There is no vibrational energy, substrate or electrode. The learned potential PET-MAD, with an electrostatic term of ours, relaxed 1246 arrangements of a face on 1 cut of the crystal, with the inside held, and then 30 whole films. It also relaxed 3 starts made from the forms that like films take at another thickness or strain, in a smaller cell or in a like compound. With steps from PET-MAD, r²SCAN+rVV10 relaxed 2 structures, and this is the lowest that keeps the phase. The others ended +0.05 eV from it. No larger cell was searched, and no other phase unless this film or a like one fell into it. Its cations were cut only as they can be in the face's smallest cell. Every atom was free, with no symmetry. The other functionals' values are single points on that structure and on its crystal's. By our own marks, a film keeps its phase if at most a twentieth of its middle layers' bonds break, as few are new, and as vectors they lie within 0.28 Å of the crystal's on average. A bond that moves by over 1.2 Å counts as broken.", "known_errors": ["We have no measured energy for this sort of ending.", "The crystals' ionisation energies in HSE06, one-shot or self-consistent, against 9 from photoemission on oxides and GaN: 7% off on average (our mark is 10%), and 3 are too large in size; the changes between them are 71% off (mark 50%), and 24 of 27 go the right way. This missed our marks.", "A search with twice the effort, from another seed, found a lower form, by over 0.02 J/m², in 3 of 34 films with an ending or moved ions that keep their phase. The largest gain was 0.09 J/m², or 8% of their mean surface energy.", "The records give the forms so found, but a film with no such start may have missed as much.", "With hydrogen on the faces, the levels depend on which of several nearly tied arrangements is lowest. In 33 of our first 94 watered films with several forms, those within 0.1 eV of each other differed by over 0.5 eV in the vacuum's step, and by up to 1.9 eV, or 30% of an ionisation energy.", "In PBEsol, Quantum ESPRESSO's energies for each area differ from VASP's by 1.1% on average, in 82 of our bare films.", "On average over the 39 of our bare AlN films that had both, one-shot HSE06 differs from self-consistent HSE06 by 0.2% in the energy for each area, +0.12 eV (+1.9%) in the ionisation energy and +0.01 eV (+0.3%) in the gap."], "doubts": ["Some of these results are doubtful; see the notes after them."], "thickness_at_the_crystal's_density_nm": 1.74, "r²SCAN+rVV10_phase": "Of the 64 bonds that its middle has as cut, it has broken 0, and it has made 0 new. As vectors they lie 0.04 Å from the crystal's. The coordination there is 4.0. So it keeps its phase.", "energies": {"about": "The film's energy over that of its crystal and the gases, for the area of its two faces, so it's their mean. The cell takes up 3 H2O, as free molecules at 0 K.", "surface_energy_J_per_m2": {"r²SCAN+rVV10": -0.037, "r²SCAN": -0.145, "PBEsol": -0.105, "LDA": -0.22, "one-shot HSE06": -0.03}, "the_compound's_usual_phase": "wurtzite (P6₃mc)", "the_film's_energy_over_that_phase's_crystal_and_the_gases_meV_per_cation": {"r²SCAN+rVV10": -5.4, "r²SCAN": -21.6, "PBEsol": -15.7, "LDA": -32.8, "one-shot HSE06": -4.5}, "energy_of_the_change_from_the_bare_film_eV": {"for": "each pair of charges", "r²SCAN+rVV10": -5.67, "r²SCAN": -5.583, "PBEsol": -5.219, "LDA": -5.514, "methods_agree_on_the_sign": "yes"}}, "r²SCAN+rVV10_stress": {"about": "The film's stress beyond its crystal's, as the mean of its two faces. It's positive where a face would shrink, and x is along the cell's first axis.", "surface_stress_N_per_m": {"xx": 2.9, "yy": 3.07, "xy": -0.29}}, "r²SCAN+rVV10_polarisation": {"the_crystal's_bound_charge_by_formal_charges": "2.84 e on each face of the cell (136 μC/cm²), positive on the top", "opposite_charge_of_the_moved_ions_e": 3, "cations'_mean_shift_against_the_anions_along_x_y_and_the_normal_A": {"in_the_crystal": [0.0, 0.0, 0.588], "in_the_film's_middle": [0.0, 0.0, 0.616]}, "about_that_shift": "The film's is the crystal's, plus the mean change in each middle cation's offset from the centre of the 5 anions that are its nearest in the unstrained crystal.", "that_shift_in_the_middle_along_the_crystal's_as_percent_of_it": 105}, "levels_eV": {"the_top's_vacuum_over_the_bottom's": {"r²SCAN+rVV10": 1.87, "r²SCAN": 1.88, "PBEsol": 1.82, "LDA": 1.81}, "about_the_edges": "Against the vacuum beside each face. The film's own edges are its last filled and first empty levels, wherever in the film they lie. The crystal's edges are those of the bulk, placed by the mean potential at the middle layers' cations, so they leave out surface states and confinement.", "the_film's_own_edges": {"r²SCAN+rVV10": {"top": {"ionisation_energy": 5.37, "electron_affinity": 2.67}, "bottom": {"ionisation_energy": 3.49, "electron_affinity": 0.79}, "gap": 2.7}, "one-shot HSE06": {"top": {"ionisation_energy": 6.02, "electron_affinity": 2.7}, "bottom": {"ionisation_energy": 4.14, "electron_affinity": 0.82}, "gap": 3.32}}, "the_crystal's_edges": {"r²SCAN+rVV10": {"top": {"ionisation_energy": 6.0, "electron_affinity": 1.09}, "bottom": {"ionisation_energy": 4.12, "electron_affinity": -0.79}, "gap": 4.91}, "one-shot HSE06": {"top": {"ionisation_energy": 6.57, "electron_affinity": 0.97}, "bottom": {"ionisation_energy": 4.69, "electron_affinity": -0.91}, "gap": 5.6}}}, "r²SCAN+rVV10_structure": {"about": "Coordinations are Hoppe's effective ones, with their weighted bond lengths. An anion's charge is Bader's, with its hydrogens'. A face's anions are those down to 1.2 Å under its outer layer of cations.", "space_group_within_0.05_A": "P1", "its_cut_leaves_two_like_faces": false, "the_crystal": {"coordination": 4.0, "bond_A": 1.888, "bader_charge_e": 2.42, "anions": ["8 N on 4 cations at 1.89 Å, -2.42 e"]}, "layers_of_cations_from_the_top": {"coordination": [4.4, 4.0, 4.0, 4.0, 4.0, 4.0, 3.9], "bond_A": [1.937, 1.878, 1.891, 1.89, 1.89, 1.891, 1.876], "bader_charge_e": [2.44, 2.42, 2.41, 2.41, 2.41, 2.41, 2.41]}, "spacings_between_them_A": [2.699, 2.492, 2.497, 2.497, 2.496, 2.5], "their_changes_from_the_crystal's_percent": [8.6, 0.3, 0.5, 0.5, 0.5, 0.6], "each_face's_anions_and_any_foreign_ones_inside": {"top": ["2 N on 4 cations at 1.91 Å, -2.37 e", "1 NH on 3 cations at 2.01 Å, -1.57 e", "1 NH2 on 2 cations at 2.02 Å, -0.82 e", "3 O on 3 cations at 1.90 Å, -1.69 e"], "bottom": ["1 N on 3 cations at 1.81 Å, -2.36 e", "3 NH on 3 cations at 1.90 Å, -1.63 e"]}, "cell_A": [[6.203, 0.0, 0.0], [3.102, 5.372, 0.0], [0.0, 0.0, 32.8]], "fractional_positions": {"H": "0.5860 0.1499 0.7868; 0.0379 0.9745 0.7840; 0.4105 0.0304 0.7823; 0.6671 0.6639 0.2132; 0.6671 0.1677 0.2132; 0.1631 0.1677 0.2132", "N": "0.5272 0.0688 0.7659; 0.0171 0.9806 0.7532; 0.6471 0.6700 0.7057; 0.1775 0.1601 0.6939; 0.8300 0.8348 0.6260; 0.8295 0.3380 0.6239; 0.3362 0.8270 0.6234; 0.3372 0.3305 0.6220; 0.1635 0.6673 0.5479; 0.1652 0.1654 0.5478; 0.6681 0.1647 0.5475; 0.6666 0.6671 0.5475; 0.3323 0.3331 0.4718; 0.8325 0.3331 0.4716; 0.3323 0.8326 0.4716; 0.8327 0.8329 0.4713; 0.1656 0.1665 0.3957; 0.6658 0.1668 0.3956; 0.6658 0.6661 0.3956; 0.1660 0.6661 0.3950; 0.8296 0.8345 0.3193; 0.8325 0.3330 0.3193; 0.3338 0.8346 0.3193; 0.3338 0.3302 0.3193; 0.1657 0.6665 0.2450; 0.6656 0.6666 0.2444; 0.6656 0.1664 0.2444; 0.1659 0.1664 0.2444", "O": "0.0282 0.4834 0.7543; 0.6454 0.2079 0.6983; 0.1936 0.6379 0.6949", "Al": "0.8310 0.8058 0.7375; 0.8785 0.3198 0.7240; 0.3199 0.3183 0.7221; 0.2962 0.8457 0.7154; 0.6642 0.6666 0.6468; 0.6640 0.1727 0.6436; 0.1691 0.6594 0.6402; 0.1682 0.1656 0.6391; 0.8302 0.8338 0.5675; 0.8301 0.3355 0.5667; 0.3349 0.8302 0.5663; 0.3347 0.3317 0.5654; 0.1645 0.6671 0.4905; 0.1654 0.1659 0.4904; 0.6670 0.1653 0.4903; 0.6663 0.6667 0.4902; 0.8325 0.3331 0.4144; 0.3321 0.3338 0.4143; 0.3321 0.8325 0.4142; 0.8333 0.8326 0.4140; 0.1677 0.1655 0.3385; 0.6647 0.1656 0.3384; 0.6648 0.6683 0.3384; 0.1659 0.6663 0.3372; 0.8324 0.3331 0.2627; 0.8449 0.8269 0.2617; 0.3261 0.8269 0.2617; 0.3261 0.3456 0.2616"}}, "notes_on_the_results": {"doubts": ["The bare film that its change counts from is only metastable, 0.32 J/m² over one that has left the phase, in r²SCAN+rVV10."]}, "run_times": ["a crystal's r²SCAN+rVV10 relaxation in VASP, with steps from PET-MAD (4 atoms): 162 s on 8 vCPUs (AMD EPYC).", "a search of the faces with the learned potential PET-MAD, 5 runs (14 to 65 atoms): 182 to 657 s each on 16 vCPUs (AMD EPYC, Intel Xeon).", "a film's r²SCAN+rVV10 relaxation in VASP, with steps from PET-MAD, 2 runs (65 atoms): 506 to 658 s each on 32 vCPUs (AMD EPYC).", "relaxations with the learned potential PET-MAD, 3 runs (65 atoms): 25 to 42 s each on 8 vCPUs (AMD EPYC, Intel Xeon).", "a film's single points in VASP, in r²SCAN+rVV10, r²SCAN, PBEsol and the LDA, with Bader's charges by critic2 (65 atoms): 1,517 s on 32 vCPUs (AMD EPYC).", "a film's one-shot HSE06 single point in VASP, after one in r²SCAN+rVV10 (65 atoms): 532 s on 16 vCPUs (AMD EPYC).", "a crystal's single points in VASP, in r²SCAN+rVV10, r²SCAN, PBEsol and the LDA, with Bader's charges by critic2, 3 runs (4 to 16 atoms): 78 to 229 s each on 8 vCPUs (AMD EPYC).", "a crystal's one-shot HSE06 single point in VASP, after one in r²SCAN+rVV10, 2 runs (4 to 16 atoms): 73 to 93 s each on 8 vCPUs (AMD EPYC).", "a film's r²SCAN+rVV10 relaxation in VASP, with steps from PET-MAD, 2 runs (14 atoms): 187 to 1,524 s each on 8 vCPUs (AMD EPYC).", "a film's single points in VASP, in r²SCAN+rVV10, r²SCAN, PBEsol and the LDA, with Bader's charges by critic2 (14 atoms): 670 s on 8 vCPUs (AMD EPYC).", "a film's r²SCAN+rVV10 single point in VASP, as a triplet (14 atoms): 656 s on 8 vCPUs (AMD EPYC).", "a molecule's r²SCAN+rVV10 relaxation in VASP, and its single points in the other functionals (3 atoms): 457 s on 16 vCPUs (AMD EPYC)."]}